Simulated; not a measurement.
{"formula": "La6NiAs2", "space_group": "P-62m", "property": "orbital make-up of the electronic states", "method": {"name": "r²SCAN+rVV10, with Löwdin's projections of the states", "program": "our DFT code", "known_error": "In our tests on 61 crystals, our DFT code and VASP agreed within 0.05 eV on a centre and 1 point on a share nine times in ten, but another choice of orbitals often changes a share by 10 to 60% of itself, and typically moves a centre by 0.1 eV, or by 0.3 for an early metal's d and 0.7 for a metal's p."}, "notes": ["Our DFT code projects the states on free atoms' orbitals, made orthogonal by Löwdin's method, and our own script averages over energy, so counts and shares are approximate.", "A shell's centre is the mean energy of the middle 80% of its filled states, over all its element's atoms, and its marks are the means around their 10% and 90% points. Its count includes its share of the bonds, so a formally empty shell has one too.", "Energies are from the Fermi level, and states are counted down to −12 eV, or −17 for La 5d, As 4s and As 4p. A shell may have gaps between its marks, so its centre is a mean and needn't be a level. Weight in a distant band can pull a mark far out, and the centre too.", "Densities of states are of both spins, and are converged to about 5%, except beside narrow peaks and in dips. Those at the Fermi level are averaged over about 0.1 eV, so beside a steep edge they take in its tail.", "The rest of the states lies in shells that aren't named, such as most elements' outer s, or in no orbital, as between the atoms. Most metals' empty p shells aren't projected on, so their neighbours' counts and shares take in part of that weight.", "The d shell of La is wide enough to take in part of the neighbours' states, so its weight in the filled states and at the Fermi level can be too high.", "The f shell of La is empty in the free atom, so its count is mixed in from other states, and its weight in the filled states and at the Fermi level depends much on the projection."], "caution": "The crystal's structure or ground state is in some doubt; see the notes after the results.", "structure": {"cell": {"a": 8.235, "c": 4.214}, "sites": [["La", "3f", 0.434, 0, 0], ["La", "3g", 0.7633, 0, 0.5], ["Ni", "1a", 0, 0, 0], ["As", "2d", "1/3", "2/3", 0.5]], "relaxed_in": "r²SCAN+rVV10", "starting_structure": "a calculated one from the Alexandria database"}, "values": {"filled_shells": {"La 5d": {"electrons_per_atom": 2.3, "centre_eV": -1.64, "lower_mark_eV": -4.7, "upper_mark_eV": -0.2}, "La 4f": {"electrons_per_atom": 0.2, "centre_eV": -1.34, "lower_mark_eV": -3.1, "upper_mark_eV": -0.1}, "Ni 3d": {"electrons_per_atom": 8.8, "centre_eV": -2.03, "lower_mark_eV": -2.4, "upper_mark_eV": -1.4}, "As 4s": {"electrons_per_atom": 1.5, "centre_eV": -10.61, "lower_mark_eV": -10.8, "upper_mark_eV": -10.4}, "As 4p": {"electrons_per_atom": 3.7, "centre_eV": -2.78, "lower_mark_eV": -3.5, "upper_mark_eV": -1.7}}, "states_at_the_fermi_level_per_eV_per_atom": 0.95, "mean_states_per_eV_per_atom_in_ranges_from_the_fermi_level": {"−1.5 to 0 eV": 0.74, "−0.3 to 0 eV": 1.07, "0 to 0.3 eV": 0.97, "0 to 1.5 eV": 1.06}, "shares_at_the_fermi_level_percent": {"La 5d": 72, "La 4f": 9, "As 4p": 4, "Ni 3d": 4, "the rest": 11}, "states_at_the_fermi_level_per_eV_per_atom_of_its_element": {"La 5d": 1.02, "La 4f": 0.12, "Ni 3d": 0.34, "As 4s": 0.02, "As 4p": 0.19}}, "ground_state": {"method": "r²SCAN+rVV10", "program": "our DFT code", "energy_above_hull_meV_per_atom": 52, "magnetic_order": "antiferromagnetic", "kind_of_order_is_decided_in_this_method": false}, "notes_on_the_results": {"notes": ["Within 1.5 eV of the Fermi level the density of states, per eV and atom and averaged over about 0.1 eV, is highest (1.43) at the upper end of that range. Within 1.5 eV of the Fermi level it is lowest (0.12) at the lower end of that range.", "The remaining notes are on the crystal's structure and ground state.", "The magnetic order is undecided, since the lowest states are too close to rank with confidence. DFT often gives a metal weak moments that the real one lacks, so this one's may not be real.", "In its magnetic order, a distortion strains the crystal by up to 0.4% and shifts atoms by up to 0.02 Å, which is averaged out in the structure that is given."]}, "run_times": {"this_property": ["Our DFT code, r²SCAN+rVV10 single point with density of states, 2 runs (18 atoms, 135 k-points, 640-point k-mesh for the density of states, spin-polarised): 17 to 21 min each on 16 vCPUs (AMD EPYC)."]}}